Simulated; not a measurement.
{"formula": "Ba2LaTaO6", "space_group": "C2/m", "property": "point defect", "of": {"defect": "interstitial H"}, "method": {"name": "r²SCAN supercell at one k-point, searched from several starting structures in PBEsol, relaxed in VASP, given its energies by single points in our DFT code, corrected for its size, and set against HSE06's band edges", "program": "VASP 6.6.1 for the supercells' structures, with our DFT code for their energies, our DFT code for the band edges and the permittivity, and pydefect 0.10.1 for the correction", "known_error": "Hydrogen's levels were 0.07 eV from measured ones on average in eight semiconductors, though in wide gaps it came out deep where a shallow state is also seen; formation energies were 0.5 eV off for Schottky and Frenkel pairs, nearly all in halides, and a like calculation of neutral oxygen vacancies was 0.8 eV off. All those tests but the oxygen vacancies' had VASP's energies for the supercells, and not our DFT code's. The cells weren't relaxed again in our DFT code, which would usually change the energies only slightly."}, "notes": ["Charges from +1 to −1 were calculated, in a supercell of 60 atoms whose images lie 10.5 Å apart. There, at one mean-value k-point, away from Γ, VASP relaxed twelve defect structures with PBEsol, and then, with r²SCAN, the best at each charge that the defect held. A relaxation stops, often at its first step in the second functional, once it is predicted to gain under 4 meV more in the first or 8 meV in the second, and that gain is counted. One that runs out of steps may have up to 50 meV left. The size correction (after Kumagai and Oba) uses a static permittivity of 30 to 48 by axis.", "Only its likeliest places were calculated, so a lower one may have been missed. Only the nearest neighbours are listed, so longer bonds may be left out. In such a compound of Ta, HSE06's gap may be too wide as well as too narrow, and the levels' depths err with it. The edges' error also passes into the formation energies of charged states, and of those with a shallow or localised carrier.", "The remaining notes are on the crystal's structure and ground state.", "In a wide-gap oxide of Ti, V, Nb, Ta, Mo or W, the gap in r²SCAN is typically 0 to 15% below the measured edge of absorption, by our tests."], "caution": "Some of these results are doubtful; see the notes after them.", "structure": {"cell": {"a": 10.533, "b": 6.094, "c": 6.169, "beta": 125.14}, "sites": [["Ba", "4i", 0.2479, 0, 0.7412], ["La", "2a", 0, 0, 0], ["Ta", "2d", 0, 0.5, 0.5], ["O", "4i", 0.2738, 0, 0.2023], ["O", "8j", 0.0394, 0.269, 0.3145]], "relaxed_in": "r²SCAN", "starting_structure": "a calculated one from the Materials Project"}, "values": {"host_band_gap_eV": 5.1, "stable_charges": [1, -1], "transition_levels": [{"charges": "+1/-1", "above_valence_band_eV": 3.79, "below_conduction_band_eV": 1.3}], "formation_energy_with_fermi_level_at_valence_band_top_eV": {"+1": -1.85, "-1": 5.74}, "formation_energy_with_fermi_level_in_mid_gap_eV": 0.7, "growth_for_these_energies": {"favours_the_defect": "most", "chemical_potentials_from_elements_at_0_K_eV": {"H": -0.71}, "in_equilibrium_with": ["H₂ gas at 1000 K and 1 bar"]}}, "ground_state": {"method": "r²SCAN", "program": "our DFT code", "energy_above_hull_meV_per_atom": 0, "magnetic_order": "none"}, "notes_on_the_results": {"notes": ["Aligned by the mean electrostatic potential, HSE06's valence-band top lies 0.72 eV below r²SCAN's, and its conduction-band bottom 0.24 eV above r²SCAN's, whose gap is 4.14 eV with the supercell's settings. These values leave out spin–orbit coupling, which hardly changes the ground state's gap. Unless it is said below, a deep level stays put while those edges move, so its depth changes by that edge's shift.", "The formation energies and levels are from single points in our DFT code with r²SCAN, at the same k-point, on the structures that VASP relaxed: the perfect cell's and the defect's at charges of +1, 0 and −1, and also as the trapped electron distorts it. The elements' energies are our DFT code's too, as the chemical potentials are. The structures, the spins and the orbitals that decide which states count are VASP's. So are r²SCAN's own gap and band edges above.", "The level (+1/−1) takes more than one electron at once (negative U), and there the charge 0 lies 0.85 eV higher with its electron self-trapped (and its self-interaction taken out).", "At a charge of +1, it has 1 O at 0.98 Å. At a charge of −1, it has 1 La at 2.24 Å, 2 Ba at 2.38 Å and 4 O at 2.42 to 2.71 Å.", "These further numbers aren't settled. The distortion that traps the electron costs 2.99 eV, so that its light would peak at 1.65 eV.", "With the Fermi level at the valence-band top, the formation energy is 2.79 eV at a charge of 0. By these runs that charge is never stable.", "H₂ is taken as no richer than at 1000 K and 1 bar, and all else is at 0 K. Steam and hydrogen's other gaseous compounds are counted only as solids at 0 K, so in a crystal that hydrogen reduces easily the true formation energy is higher. With the Fermi level less than 1.85 eV above the valence-band top its energy is below zero, so it would form until it had pushed the Fermi level back."]}, "run_times": {"this_property": ["Our DFT code, r²SCAN single point (10 atoms, 60 k-points): 7 s on 4 vCPUs (AMD EPYC).", "Our DFT code, HSE06 single point with band energies (10 atoms, 3×3×3 k-mesh, bands at 8 k-points): 31 s on 16 vCPUs (AMD EPYC).", "Our DFT code, r²SCAN single point with band energies (10 atoms, 5×5×5 k-mesh, bands at 4 k-points): 15 s on 4 vCPUs (Intel Xeon).", "Our DFT code, r²SCAN DFPT Γ-point phonons, permittivity and Born charges with their ground state (10 atoms, 60 k-points, further k-points of its own for the field's response): 18 s on 16 vCPUs (AMD EPYC).", "pydefect, finite-size charge corrections, 21 runs: 2 to 3 s each on 4 vCPUs, summing to 52 s.", "Our DFT code, r²SCAN single point, 5 runs (1 k-point): from 26 s (60 atoms) to 74 s (61 atoms, spin-polarised) on 4 vCPUs (Intel Xeon), summing to 3.6 min.", "Our DFT code, r²SCAN single point with band energies (10 atoms, 5×5×5 k-mesh, bands at 16 k-points): 26 s on 4 vCPUs (Intel Xeon).", "Its runs, timed or not, include those on the perfect crystal, and any on an element, but not those behind its hull of competing phases."]}}